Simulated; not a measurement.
{"formula": "FeBO3", "space_group": "Pnma", "property": "altermagnetism and spin splitting", "method": {"name": "r²SCAN+U (U = 2.5 eV on Fe)", "program": "dft", "known_error": "Its classing of a given order agreed with a second analysis for all 137 antiferromagnets in our tests, and r²SCAN overstated the largest splitting by 40% in the one metal that we set against photoemission (Yang et al., arXiv:2405.12575)."}, "notes": ["The remaining notes are on the crystal's structure and ground state.", "In our tests on oxides, the gap in r²SCAN with a U missed measured ones by 0.5 eV on average, and was about as often too wide as too narrow.", "r²SCAN+U can choose the wrong magnetic order, or give one to a crystal that really has none."], "values": {"is_altermagnet": true, "largest_spin_moment_within_a_sphere_μB": 4.02, "wave_type": "d", "mean_splitting_in_the_top_1_eV_of_filled_states_eV": 0.044, "mean_splitting_in_the_bottom_1_eV_of_empty_states_eV": 0.012, "largest_splitting_in_those_filled_states_eV": 0.274, "is_clearly_below_other_sorts_of_order": true, "best_other_order_less_best_altermagnet_meV_per_magnetic_atom": 16}, "measured": ["Measured on FeBO3 (R-3c): ordered moment 4.7 μB (for Fe, 77 K).", "Measured on FeBO3 (R-3c): ordered moment 4.7 μB (for Fe, at 77 K)."], "structure": {"cell": {"a": 5.654, "b": 7.479, "c": 4.39}, "sites": [["Fe", "4a", 0, 0, 0], ["B", "4c", 0.1303, 0.25, 0.4954], ["O", "4c", 0.0373, 0.25, 0.2081], ["O", "8d", 0.1854, 0.0926, 0.6444]], "relaxed_in": "r²SCAN+U (U = 2.5 eV on Fe)", "starting_structure": "a calculated one from the Open Quantum Materials Database"}, "ground_state": {"method": "r²SCAN+U", "program": "dft", "energy_above_hull_meV_per_atom": 38, "magnetic_order": "antiferromagnetic"}, "notes_on_the_results": {"notes": ["In the calculated order, spins are opposed in all of the Fe–Fe pairs at 3.58 Å and in all at 3.74 Å. The real crystal's pattern can be another.", "It is an altermagnet, of d-wave type. No translation or inversion takes one spin's atoms to the other's, but a twofold screw rotation does. So the two spins' bands are split, with a sign that changes across two surfaces through Γ. Of the orders that were searched, the best that isn't an altermagnet lies 16 meV per Fe higher. That compares the best order of each sort on the structure and k-points of the search's rougher runs, and so leaves out what each gains by relaxing. An order that alternates from cell to cell is no altermagnet. For each of the 7 distinct ways to double the cell, the one that is most like this order was also run, with no atom moved from this order's own relaxed structure. The lowest of those, which alternates across the (010) planes, lies 17 meV per Fe higher. The energy that is given for the best other order counts the lowest of the doubled cells too.", "The splittings leave out spin–orbit coupling, and are between each band and the same band of the other spin at its k-point. A mean splitting is over a mesh of 1,009 k-points that is skewed to keep off the planes where symmetry allows no splitting. The largest splitting found in the top 1 eV of the filled states is 0.27 eV, between −0.63 and −0.35 eV from the valence top, at a point near k = (0.1, 0.25, 0.22). Bands are paired in order of energy, which understates a splitting where they cross. Here k is in the reciprocal axes of the conventional cell.", "The remaining notes are on the crystal's structure and ground state.", "The crystal lies 38 meV per atom above another structure of this formula, a measured one (COD 1511131) in space group R-3c."]}, "run_times": {"this_property": ["r²SCAN+U single point with band energies, 2 runs (20 atoms, 210 k-points, bands at 252 k-points, spin-polarised): 23 to 28 s each on 16 vCPUs (AMD EPYC).", "r²SCAN+U single point, 8 runs (spin-polarised): from 11 s (20 atoms, 128 k-points) to 26 s (40 atoms, 64 k-points) on 16 vCPUs, summing to 2.4 min.", "Together these used 52 vCPU-minutes."]}}